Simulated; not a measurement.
{"formula": "FrMnGaF6", "space_group": "Imma", "property": "relaxed structure and formation energy", "method": {"name": "r²SCAN+U (U = 1.7 eV on Mn)", "program": "dft", "known_error": "On oxides and halides with a U in our tests, it missed measured formation enthalpies by 0.03 eV per atom and volumes by 1% on average."}, "notes": ["DFT took every step of the relaxation. No distortion of lower symmetry was looked for, except any that an order of spins or orbitals brings, so the crystal may be unstable against one.", "The values with spin–orbit coupling rest on a further run, with no atom moved and the spins started along c. All the others leave it out.", "The hull is built from a list of measured and predicted phases of these elements, in the same method. Most of those were relaxed by a learned potential and then loosely by DFT, which in a few left the potential's cell as it was.", "The energies of the metals with a U, and of O₂, F₂ and Cl₂, each have a shift that is fitted to measured formation enthalpies.", "In our tests on fluorides of Cr and Co, the method favoured the metal's higher valence by about 0.2 eV per metal atom, which bears on the energy above the hull.", "A label such as F1 counts that element's sites, in the structure's order.", "Our list of phases has no other structure of this formula, so none was compared.", "Nearly all the compounds of Fr from which the hull is built are copies of like elements' compounds, so a missing competing phase is likelier than usual.", "Francium has no stable isotope, so this crystal is radioactive.", "In our tests on five chlorides and bromides, the gap in r²SCAN with a U was up to 1.5 eV too narrow. We have tested no fluoride, whose gap may be several eV too narrow.", "r²SCAN+U can choose the wrong magnetic order, or give one to a crystal that really has none."], "values": {"formation_energy_eV_per_atom": -3.025, "energy_above_hull_meV_per_atom": 0, "band_gap_eV": 3.41, "gap_is_direct": false, "least_direct_gap_eV": 3.46, "density_g_per_cm3": 5.22, "volume_Å3_per_atom": 16.31, "magnetic_order": "antiferromagnetic", "kind_of_order_is_decided_in_this_method": true, "net_moment_μB_per_formula_unit": 0.0, "formation_energy_with_spin_orbit_eV_per_atom": -3.024, "band_gap_with_spin_orbit_eV": 3.41, "dimensions_of_bonding": 3, "is_polar": false, "nearest_neighbours_Å": {"Ga–F": 1.87, "Mn–F": 2.07, "Fr–F": 3.12}, "neighbours": {"Fr": "12 F at 3.12 to 3.74 Å [6 more F at 3.85 to 3.92 Å]", "Mn": "6 F (2 at 2.07 and 4 at 2.14 Å) [MnF₆ octahedron, angles 85 to 95°]", "Ga": "6 F (4 at 1.87 and 2 at 1.93 Å) [GaF₆ octahedron]", "F1": "2 Ga at 1.93 Å (149° apart) and 1 Fr at 3.39 Å", "F2": "2 Mn at 2.07 Å (130° apart) and 3 Fr (1 at 3.12 and 2 at 3.74 Å)", "F3": "1 Ga at 1.87 Å, 1 Mn at 2.14 Å (Ga–F–Mn 137°) and 2 Fr at 3.24 and 3.63 Å"}, "shortest_distances_of_other_pairs_Å": {"Ga–Ga": 3.71, "Mn–Ga": 3.73, "Mn–Mn": 3.76}, "lowest_mixture_of_other_formulas": [{"formula": "FrGaF4", "space_group": "P-62m", "share_of_atoms": 0.667, "formation_energy_eV_per_atom": -3.007, "structure_is_by_analogy": true}, {"formula": "MnF2", "space_group": "P4_2/mnm", "share_of_atoms": 0.333, "formation_energy_eV_per_atom": -2.953, "structure_is_from": "the Materials Project"}], "energy_above_that_mixture_meV_per_atom": -36}, "structure": {"cell": {"a": 7.429, "b": 7.517, "c": 10.513}, "sites": [["Fr", "4e", 0, 0.25, 0.6205], ["Mn", "4a", 0, 0, 0], ["Ga", "4c", 0.25, 0.25, 0.25], ["F", "4e", 0, 0.25, 0.2982], ["F", "4e", 0, 0.25, 0.9173], ["F", "16j", 0.2112, 0.0726, 0.1278]], "relaxed_in": "r²SCAN+U (U = 1.7 eV on Mn)", "before_relaxation": {"source": "a guess, made by putting other elements into another crystal's structure, with its cell estimated from like compounds, by learned potentials and a fit to DFT's volumes", "space_group": "Imma", "cell": {"a": 7.476, "b": 7.534, "c": 10.565}, "sites": [["Fr", "4e", 0, 0.25, 0.6222], ["Mn", "4a", 0, 0, 0], ["Ga", "4c", 0.25, 0.25, 0.25], ["F", "4e", 0, 0.25, 0.3015], ["F", "4e", 0, 0.25, 0.9157], ["F", "16j", 0.2097, 0.0704, 0.1273]]}}, "notes_on_the_results": {"notes": ["Through its 6 F, Mn shares corners with 2 Mn (Mn–F–Mn 130°) and 4 Ga. Through its 6 F, Ga shares corners with 4 Mn and 2 Ga (Ga–F–Ga 149°). That count leaves out Fr.", "The formation energy is relative to bcc Fr (a calculated form, as the solid has never been made), Mn's fitted energy, α-Ga and F₂'s fitted energy.", "The relaxed crystal is itself among the listed phases, one built by analogy with a form of CsMnGaF₆.", "Occupations of the d shells' natural orbitals, out of 1 for each spin, with U = 1.7 eV on Mn: Mn, majority 1.00 × 3, 0.99 × 2 and minority 0.08, 0.06, 0.03, 0.02 × 2.", "The band gap is indirect, from a point near k = (0.4, 0.5, 0.4) to Γ. The least direct gap lies at Γ. Here k is in the reciprocal axes of the conventional cell."]}, "run_times": {"relaxation_and_ground_state": ["r²SCAN+U single point, 6 runs (spin-polarised): from 45 s (18 atoms, 3×3×3 k-mesh, light settings) to 1.8 min (36 atoms, 16 k-points, light settings) on 4 vCPUs (Intel Xeon), summing to 6.5 min.", "r²SCAN+U single point, 5 runs (spin-polarised): from 9 s (36 atoms, 16 k-points, light settings) to 61 s (18 atoms, 5×5×5 k-mesh) on 16 vCPUs, summing to 2.8 min.", "r²SCAN+U relaxation (18 atoms, 3×3×3 k-mesh, spin-polarised, 6 steps): 51 s on 16 vCPUs (Intel Xeon).", "r²SCAN+U single point with band energies, 3 runs (18 atoms, spin-polarised): from 11 s (3×3×3 k-mesh, bands at 12 k-points) to 67 s (5×5×5 k-mesh, bands at 79 k-points) on 16 vCPUs, summing to 2.2 min.", "r²SCAN+U+SOC single point with band energies (18 atoms, 3×3×3 k-mesh, bands at 12 k-points): 61 s on 16 vCPUs (AMD EPYC).", "Together these used 2.3 vCPU-hours."]}}